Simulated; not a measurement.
{"property": "energy of a planar fault", "host": "BeTe", "host_structure": "zinc-blende", "fault": "inclusion of four hexagonally stacked layers on (1 1 1)", "series": ["The inclusion of four hexagonally stacked layers on (1 1 1) in zinc-blende crystals", "Planar faults in zinc-blende BeTe"], "definition": "The energy is the excess over the perfect crystal, for each unit of the fault's area. The energy is the whole inclusion's, with both its faces.", "method": "r²SCAN, with plane waves and PAW, in a periodic cell of 32 atoms with no vacuum, and one fault in its 52 Å. The stacking defines the structure, so none was searched for. The atoms and the cell relaxed along the normal, keeping the threefold symmetry. The plane waves faded out smoothly about a cutoff of 300 eV, with Gaussian smearing of 0.01 eV, and energies are taken to zero width. It was relaxed on 7×7×1 k-points, and its energy is on 12×12×1. The DFT code's search for lower electronic states ran on each final structure, and included magnetic ones. HSE06, PBEsol and LDA repeated it as single points on r²SCAN's structures, at 300, 300 and 300 eV. The structures were scaled by 0.991 for PBEsol and 0.982 for LDA, which brings the pure host to that functional's own volume. HSE06 took the coarser mesh, and its energies add r²SCAN's change from that to the finer one. TASK gave band edges alone. There is no spin–orbit coupling, and no vibration or temperature. Neighbours are listed out to 2.99 Å, or to 1.22 times the nearest one's distance if that is more.", "known_errors": "Against measured intrinsic, I2 and single Shockley faults in 20 semiconductors, the median error was 10% (6 mJ/m²) in r²SCAN, 11% in HSE06, 18% in PBEsol and 29% in LDA. r²SCAN missed by a factor of 1.7 to 4.6 in ZnO, where it was low, and in GaN, InN, BeO, ZnS and ZnSe, where it was high. Other stackings' energies weren't checked. Cells half as long again moved 14 faults' energies by 1.2 mJ/m² (0.5%) on average, and at most by 9 (2.5%).", "fault_energy_mJ_per_m2": {"r2SCAN": 58.9, "HSE06": 58.4, "PBEsol": 37.4, "LDA": 39.6}, "agreement": "The methods agree on the sign. They span 21.5, or 44% of their mean size.", "band_edges": {"about": "These are one-electron levels of the repeated cell, with no exciton. Each shift is from the perfect crystal's edge, aligned by the atoms' potentials midway between faults, and a narrowing over the gap means that the bands overlap. r²SCAN looked for the edges at the crystal's valleys and along lines of the plane's zone, and the other functionals took its best k-points, which are in the cell's first two reciprocal vectors. A share is a level's within 7 Å of a fault's middle, where 31% of the atoms lie. A level that the fault binds weakly or repels depends on the faults' spacing, and on the field that their steps of potential leave between them. A shift away from the gap comes from the repetition, and a lone fault has none. Against 12 measured falls of an exciton's energy at stacking faults, HSE06's narrowing had a median error of 23% (0.03 eV). It was within 15% for six of seven faults in 4H-SiC and 78% too large for the (4,1) fault, and 31 to 52% too small in GaN, ZnO and GaAs. Other boundaries' levels weren't checked. Cells half as long again moved five narrowings by 0.02 eV (14%) on average, and more than doubled 3C-SiC's, which is polar.", "HSE06": {"perfect_gap_eV": 2.69, "narrowing_eV": 0.005, "last_filled_level": {"shift_eV": 0.046, "share_near_a_fault": 0.71, "k_in_the_plane": [0.0, 0.0]}, "first_empty_level": {"shift_eV": 0.042, "share_near_a_fault": 0.04, "k_in_the_plane": [0.5, 0.0]}}, "r2SCAN": {"perfect_gap_eV": 2.376, "narrowing_eV": 0.001, "last_filled_level": {"shift_eV": 0.042, "share_near_a_fault": 0.68, "k_in_the_plane": [0.0, 0.0]}, "first_empty_level": {"shift_eV": 0.04, "share_near_a_fault": 0.04, "k_in_the_plane": [0.5, 0.0]}}, "TASK": {"perfect_gap_eV": 3.165, "narrowing_eV": -0.005, "last_filled_level": {"shift_eV": 0.036, "share_near_a_fault": 0.68, "k_in_the_plane": [0.0, 0.0]}, "first_empty_level": {"shift_eV": 0.041, "share_near_a_fault": 0.04, "k_in_the_plane": [0.5, 0.5]}}, "agreement_on_the_narrowing": "Every method is within 0.01 of zero."}, "rise_in_an_electron's_potential_energy_across_the_fault_towards_the_cation_face_eV": {"r2SCAN": -0.087, "HSE06": -0.084, "PBEsol": -0.094, "LDA": -0.104}, "at_the_fault_r2SCAN": {"energy_for_each_cell_of_the_plane_meV": 51.0, "area_of_that_cell_ang2": 13.86, "on_the_coarser_mesh_mJ_per_m2": 59.2, "expansion_along_the_normal_ang": 0.086, "before_relaxing_mJ_per_m2": 63.1, "layers_by_cubic_or_hexagonal_stacking": "cccccchhhhcccccc", "nearest_inequivalent_atoms": [{"element": "Te", "height_ang": -3.7, "stacking": "hexagonal", "neighbours_ang": "3 Be at 2.454, 1 Be at 2.464", "bader_charge_e": -1.56}, {"element": "Be", "height_ang": -2.87, "stacking": "hexagonal", "neighbours_ang": "3 Te at 2.454, 1 Te at 2.461", "bader_charge_e": 1.56}, {"element": "Te", "height_ang": -0.41, "stacking": "hexagonal", "neighbours_ang": "3 Be at 2.454, 1 Be at 2.461", "bader_charge_e": -1.56}, {"element": "Be", "height_ang": 0.42, "stacking": "hexagonal", "neighbours_ang": "3 Te at 2.454, 1 Te at 2.461", "bader_charge_e": 1.56}, {"element": "Te", "height_ang": 2.88, "stacking": "hexagonal", "neighbours_ang": "3 Be at 2.454, 1 Be at 2.461", "bader_charge_e": -1.56}, {"element": "Be", "height_ang": 3.7, "stacking": "hexagonal", "neighbours_ang": "3 Te at 2.454, 1 Te at 2.462", "bader_charge_e": 1.56}]}, "perfect_crystal_r2SCAN": {"space_group": "F-43m (216)", "unstrained_cell_to_which_the_indices_refer": {"a_ang": 5.658, "b_ang": 5.658, "c_ang": 5.658, "alpha": 90.0, "beta": 90.0, "gamma": 90.0}, "bulk_modulus_at_fixed_shape_and_sites_GPa": 59, "unstrained_gap_eV": 2.38, "atoms": [{"element": "Te", "neighbours_ang": "4 Be at 2.450", "bader_charge_e": -1.56}, {"element": "Be", "neighbours_ang": "4 Te at 2.450", "bader_charge_e": 1.56}]}, "structure_r2SCAN": {"space_group": "P3m1 (156)", "cell_ang": [[4.001, 0.0, 0.0], [2.0, 3.465, 0.0], [0.0, 0.0, 52.354]], "atoms_ang": ["Be 0.000 0.000 -0.043", "Te 0.000 0.000 2.406", "Be 4.001 2.310 3.223", "Te 4.001 2.310 5.673", "Be 2.000 1.155 6.490", "Te 2.000 1.155 8.939", "Be 0.000 0.000 9.756", "Te 0.000 0.000 12.206", "Be 4.001 2.310 13.023", "Te 4.001 2.310 15.472", "Be 2.000 1.155 16.289", "Te 2.000 1.155 18.738", "Be 0.000 0.000 19.560", "Te 0.000 0.000 22.024", "Be 2.000 1.155 22.852", "Te 2.000 1.155 25.313", "Be 0.000 0.000 26.141", "Te 0.000 0.000 28.602", "Be 2.000 1.155 29.430", "Te 2.000 1.155 31.892", "Be 0.000 0.000 32.715", "Te 0.000 0.000 35.162", "Be 4.001 2.310 35.978", "Te 4.001 2.310 38.428", "Be 2.000 1.155 39.245", "Te 2.000 1.155 41.694", "Be 0.000 0.000 42.511", "Te 0.000 0.000 44.961", "Be 4.001 2.310 45.778", "Te 4.001 2.310 48.227", "Be 2.000 1.155 49.044", "Te 2.000 1.155 51.494"]}, "run_times": ["r²SCAN relaxation of the perfect crystal, in the DFT code (2 atoms): 7 s on 8 vCPUs (AMD EPYC).", "r²SCAN relaxation of a fault, with single points of it and of the perfect crystal, in the DFT code (32 atoms): 370 s on 16 vCPUs (Intel Xeon).", "HSE06 single points on r²SCAN's structures, in the DFT code (32 atoms): 516 s on 16 vCPUs (Intel Xeon).", "PBEsol search for the perfect crystal's volume, in the DFT code (2 atoms): 5 s on 8 vCPUs (AMD EPYC).", "PBEsol single points on r²SCAN's structures, in the DFT code (32 atoms): 152 s on 16 vCPUs (Intel Xeon).", "LDA search for the perfect crystal's volume, in the DFT code (2 atoms): 4 s on 8 vCPUs (AMD EPYC).", "LDA single points on r²SCAN's structures, in the DFT code (32 atoms): 211 s on 16 vCPUs (Intel Xeon).", "TASK single points on r²SCAN's structures, in the DFT code (32 atoms): 243 s on 16 vCPUs (Intel Xeon 6975P-C)."]}